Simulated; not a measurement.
{"formula": "HfTiZn6", "space_group": "P4/mmm", "property": "magnetic ground state among collinear orders", "method": {"name": "r²SCAN", "program": "dft", "known_error": "On metals with no moment on V to Ni or in an f shell in our tests, it told rightly whether a magnet has a net moment or is an antiferromagnet in 4 of 7, gave moments to 7 of 18 that have no magnetic order, and made weak magnets' moments several times too large. Its competing phases and elements may have used one too. Put on one zero, their energies agreed within 0.13 meV per atom in nine of ten, but about one magnetic run in fifty ended in another state."}, "notes": ["The moments are spins alone, and a site's is that within a sphere whose radius is about 0.4 of its atom's shortest bond.", "The values with spin–orbit coupling rest on a further run, with no atom moved and the spins started along c. All the others leave it out.", "r²SCAN can give a metal moments that are too large, or that the real one lacks, and can choose the wrong order."], "caution": "Some of these results are doubtful; see the notes after them.", "values": {"magnetic_order": "antiferromagnetic", "kind_of_order_is_decided_in_this_method": true, "net_moment_μB_per_formula_unit": 0.0, "site_moments_μB": {"Hf": [0.18, -0.18], "Ti": [0.69, -0.69]}, "with_spin_orbit": {"sizes_of_spin_moments_μB": {"Ti": 0.67}}, "without_it_on_the_same_k_points": {"sizes_of_spin_moments_μB": {"Ti": 0.67}}, "list_of_orders": [{"order": "the ground state's order (spins opposed in all of the Ti–Ti pairs at 3.96 Å and none at 7.81 Å)", "energy_meV_per_magnetic_atom": -21}, {"order": "parallel spins (0.3 μB on Ti)", "energy_meV_per_magnetic_atom": 0}, {"order": "spins opposed in half of the Ti–Ti pairs at 3.96 Å and all at 7.81 Å (0.2 μB on Ti)", "energy_meV_per_magnetic_atom": 2.1}, {"order": "spins opposed in all of the Ti–Ti pairs at 3.96 Å and all at 7.81 Å (0.3 μB on Ti)", "energy_meV_per_magnetic_atom": 3.8}]}, "structure": {"cell": {"a": 3.959, "c": 7.809}, "sites": [["Hf", "1a", 0, 0, 0], ["Ti", "1b", 0, 0, 0.5], ["Zn", "1c", 0.5, 0.5, 0], ["Zn", "1d", 0.5, 0.5, 0.5], ["Zn", "4i", 0, 0.5, 0.2587]], "relaxed_in": "r²SCAN", "starting_structure": "a calculated one from the Alexandria database"}, "ground_state": {"method": "r²SCAN", "program": "dft", "energy_above_hull_meV_per_atom": 27}, "notes_on_the_results": {"notes": ["By their coarse meshes of k-points, the list's energies can be several meV off.", "Spins are opposed in all of the Ti–Ti pairs at 3.96 Å and in none at 5.60 Å. The spins form alternating (110) layers, 2.8 Å apart.", "This is the lowest state found from eight collinear starts. The list's distances and energies, per Ti, are from rougher runs with fewer k-points, on the structure relaxed from parallel spins. With the full k-points, and relaxed only where that promised a gain, this state lies 20 meV per Ti below parallel spins. Relaxing this order promised next to no gain, so its structure is the one to which the parallel start relaxed. The list leaves out the state without moments, which lies at +4.9."]}}